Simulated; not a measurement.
{"material": "NbS", "structure_type": "space group P-6m2", "space_group": "P-6m2 (187)", "method": "Plane-wave PAW DFT, on a perfect, fully ordered crystal. r²SCAN, PBEsol and RPBE each relaxed it at 0 K within its space group, and searched its primitive cell for a lower electronic or magnetic state. Each keeps its own lattice. The main method is r²SCAN, whose lattice and moments any further method takes, with no such search. Spin–orbit coupling is left out unless it's named. Each film or square line is a flawless single crystal at 295 K, with the bulk's bands, and with walls that are assumed to scatter every electron diffusely. Grain boundaries, liners, surface states and confinement are left out, so the narrowest widths only show that model's limit. It's solved in the relaxation-time approximation, in which each state takes the transport time of the nearest patch of the Fermi surface in the bulk's full Boltzmann solution for scattering by phonons. A mean is over 192 evenly spread orientations, as for long grains in series.", "lab_check": "This model passed its lab check on elemental metals' films. With diffuse faces the main method differed from 16 measured rises in resistivity of thin single-crystal films, of 6 elemental metals and nearly all from one laboratory, by 39% on average (12 too low), where our limit for passing is 50%, and gave about half of the one magnet's. It differed from 12 less certain values by a factor of 1.5 on average. An earlier study of this model missed a stricter limit on more films. Lines are unchecked. No compound has a firm check.", "conventional_cell_by_method": {"r²SCAN": {"a_A": 3.3018, "c_A": 3.3121}, "PBEsol": {"a_A": 3.2664, "c_A": 3.2846}, "RPBE": {"a_A": 3.3227, "c_A": 3.3355}}, "primitive_cell_in_r²SCAN": {"vectors_A": [[3.3018, 0.0, 0.0], [-1.6509, 2.8594, 0.0], [0.0, 0.0, 3.3121]], "fractional_sites": [["Nb", 0.0, 0.0, 0.0], ["S", 0.3333, 0.6667, 0.5]]}, "largest_difference_from_a_fuller_solution_on_the_Cartesian_axes_at_5_to_20_nm_percent": {"r²SCAN": 0.6, "PBEsol": 0.5, "RPBE": 0.5, "r²SCAN with spin–orbit coupling": 0.5}, "widths_nm": [2, 3, 4, 5, 7, 10, 15, 20, 30, 50], "mean_resistivity_uohm_cm": {"r²SCAN": {"bulk": 19.8, "film": [40.3, 33.8, 30.3, 28.2, 25.7, 23.8, 22.4, 21.7, 21.0, 20.5], "line": [62.5, 48.2, 40.9, 36.6, 31.5, 27.8, 24.9, 23.6, 22.2, 21.2]}, "PBEsol": {"bulk": 16.9, "film": [36.5, 30.3, 27.1, 25.1, 22.7, 20.9, 19.5, 18.8, 18.1, 17.6], "line": [58.1, 44.4, 37.4, 33.2, 28.3, 24.7, 22.0, 20.6, 19.3, 18.3]}, "RPBE": {"bulk": 21.4, "film": [41.9, 35.3, 31.9, 29.7, 27.3, 25.4, 24.0, 23.3, 22.7, 22.2], "line": [63.8, 49.5, 42.3, 38.0, 33.0, 29.3, 26.5, 25.2, 23.9, 22.9]}, "r²SCAN with spin–orbit coupling": {"bulk": 19.9, "film": [40.4, 33.9, 30.4, 28.3, 25.8, 23.9, 22.5, 21.8, 21.1, 20.6], "line": [62.7, 48.3, 41.1, 36.7, 31.7, 27.9, 25.0, 23.7, 22.3, 21.3]}}, "least_and_most_of_the_orientations_tried_in_r²SCAN_uohm_cm": {"film": {"5 nm": [17.6, 34.5], "10 nm": [15.2, 28.7], "20 nm": [14.0, 25.8]}, "line": {"5 nm": [22.3, 43.4], "10 nm": [17.4, 32.9], "20 nm": [15.1, 27.8]}}, "by_top_face_in_r²SCAN_uohm_cm": {"(0001), with the current along [11-20]": {"film": {"5 nm": 34.5, "10 nm": 28.7, "20 nm": 25.8}, "line": {"5 nm": 43.3, "10 nm": 32.8, "20 nm": 27.7}}, "(0001), with the current at right angles to [11-20]": {"film": {"5 nm": 34.5, "10 nm": 28.7, "20 nm": 25.8}, "line": {"5 nm": 43.2, "10 nm": 32.8, "20 nm": 27.7}}, "(10-10), with the current along [-12-10]": {"film": {"5 nm": 31.8, "10 nm": 27.3, "20 nm": 25.1}, "line": {"5 nm": 43.3, "10 nm": 32.8, "20 nm": 27.7}}, "(10-10), with the current at right angles to [-12-10]": {"film": {"5 nm": 17.6, "10 nm": 15.2, "20 nm": 14.0}, "line": {"5 nm": 22.3, "10 nm": 17.4, "20 nm": 15.1}}, "(11-20), with the current along [0001]": {"film": {"5 nm": 17.7, "10 nm": 15.2, "20 nm": 14.0}, "line": {"5 nm": 22.3, "10 nm": 17.4, "20 nm": 15.1}}, "(11-20), with the current at right angles to [0001]": {"film": {"5 nm": 31.9, "10 nm": 27.3, "20 nm": 25.1}, "line": {"5 nm": 43.2, "10 nm": 32.8, "20 nm": 27.7}}, "(10-11), with the current along [-12-10]": {"film": {"5 nm": 33.3, "10 nm": 28.0, "20 nm": 25.5}, "line": {"5 nm": 43.4, "10 nm": 32.9, "20 nm": 27.8}}, "(10-11), with the current at right angles to [-12-10]": {"film": {"5 nm": 25.1, "10 nm": 21.1, "20 nm": 19.1}, "line": {"5 nm": 31.7, "10 nm": 24.2, "20 nm": 20.5}}}, "mean_resistivity_of_a_10_nm_line": {"range_across_methods_as_percent_of_their_mean": 17.0, "over_copper's_in_the_same_functional": {"r²SCAN": 3.42, "PBEsol": 3.08, "RPBE": 3.38, "r²SCAN with spin–orbit coupling": 3.44}}, "mean_resistivity_of_a_5_nm_line": {"range_across_methods_as_percent_of_their_mean": 13.0, "over_copper's_in_the_same_functional": {"r²SCAN": 2.52, "PBEsol": 2.31, "RPBE": 2.46, "r²SCAN with spin–orbit coupling": 2.53}}, "run_times": ["r²SCAN relaxation of the crystal, with a search for lower electronic states, in the DFT code (2 atoms): 38 s on 32 vCPUs (AMD EPYC 9755).", "PBEsol relaxation of the crystal, with a search for lower electronic states, in the DFT code (2 atoms): 20 s on 32 vCPUs (AMD EPYC).", "RPBE relaxation of the crystal, with a search for lower electronic states, in the DFT code (2 atoms): 23 s on 32 vCPUs (AMD EPYC 9755).", "r²SCAN phonons and phonon-limited resistivity, in the DFT code (2 atoms): 77 s on one H100.", "PBEsol phonons and phonon-limited resistivity, in the DFT code (2 atoms): 58 s on one H100.", "RPBE phonons and phonon-limited resistivity, in the DFT code (2 atoms): 193 s on 32 vCPUs (Intel Xeon).", "r²SCAN with spin–orbit coupling phonons and phonon-limited resistivity, in the DFT code (2 atoms): 1,363 s on 32 vCPUs (Intel Xeon)."]}